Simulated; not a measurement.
{"formula": "Ni3Mn3Te2O16", "space_group": "Cm", "property": "orbital make-up of the electronic states", "method": {"name": "r²SCAN+U (U = 2.4 eV on Ni and 1.7 eV on Mn), with Löwdin's projections of the states", "program": "our DFT code", "known_error": "In our tests on eleven compounds of Cr to Ni, VASP's U, which acts on other orbitals than our DFT code's, gave the d states 1 to 9 points more of the valence edge, in one made the lowest empty state another band's, and moved the d states' centre up by up to 0.4 eV and the anion's p down by up to 0.6 in the five where those were compared, while another choice of orbitals often changes a share by 10 to 60% of itself."}, "notes": ["Our DFT code projects the states on free atoms' orbitals, made orthogonal by Löwdin's method, and our own script averages over energy, so counts and shares are approximate.", "A shell's centre is the mean energy of the middle 80% of its filled states, over all its element's atoms, and its marks are the means around their 10% and 90% points. Its count includes its share of the bonds, so a formally empty shell has one too.", "What a shell has below the lowest energy that is counted, as in the 2s bands of N, O and F, is left out, so its count can be short.", "Energies are from the valence-band top, and states are counted down to −12 eV, or −17 for Te 5s. A shell may have gaps between its marks, so its centre is a mean and needn't be a level. Weight in a distant band can pull a mark far out, and the centre too.", "The U lowers the filled states of the shell that it acts on and raises the empty ones, so these figures depend on its size.", "The shares of the highest filled and the lowest empty state are means over any states that are degenerate with them. Those within 0.3 eV can differ, since a flatter band nearby can outweigh that state.", "The rest of the states lies in shells that aren't named, such as most elements' outer s, or in no orbital, as between the atoms. Most metals' empty p shells aren't projected on, so their neighbours' counts and shares take in part of that weight.", "These states are calculated without spin–orbit coupling, which would split Te 5p.", "The remaining notes are on the crystal's structure and ground state.", "In our tests on oxides, the gap in r²SCAN with a U missed measured ones by 0.5 eV on average, and was about as often too wide as too narrow.", "r²SCAN+U can choose the wrong magnetic order, or give one to a crystal that really has none."], "caution": "The crystal's structure or ground state is in some doubt; see the notes after the results.", "structure": {"cell": {"a": 10.116, "b": 5.692, "c": 9.077, "beta": 92.38}, "sites": [["Ni", "2a", 0, 0, 0], ["Ni", "4b", 0.0818, 0.2519, 0.4977], ["Mn", "2a", 0.3341, 0, 0.5019], ["Mn", "4b", 0.2536, 0.2517, 0.9991], ["Te", "2a", 0.502, 0, 0.7743], ["Te", "2a", 0.8384, 0, 0.2762], ["O", "2a", 0.0073, 0, 0.3786], ["O", "2a", 0.1701, 0, 0.5915], ["O", "2a", 0.1795, 0, 0.0947], ["O", "2a", 0.3407, 0, 0.8912], ["O", "2a", 0.4941, 0, 0.4026], ["O", "2a", 0.6434, 0, 0.6274], ["O", "2a", 0.6873, 0, 0.1233], ["O", "2a", 0.8225, 0, 0.8957], ["O", "4b", 0.0868, 0.2533, 0.8805], ["O", "4b", 0.2576, 0.2568, 0.3856], ["O", "4b", 0.4007, 0.27, 0.135], ["O", "4b", 0.4157, 0.2197, 0.6342]], "relaxed_in": "r²SCAN+U (U = 2.4 eV on Ni and 1.7 eV on Mn)", "starting_structure": "a calculated one from the Alexandria database"}, "values": {"filled_shells": {"Ni 3d": {"electrons_per_atom": 8.1, "centre_eV": -3.55, "lower_mark_eV": -6.0, "upper_mark_eV": -1.3}, "Mn 3d": {"electrons_per_atom": 4.8, "centre_eV": -4.61, "lower_mark_eV": -6.8, "upper_mark_eV": -2.0}, "Te 5s": {"electrons_per_atom": 0.7, "centre_eV": -10.74, "lower_mark_eV": -11.0, "upper_mark_eV": -7.5}, "Te 5p": {"electrons_per_atom": 1.2, "centre_eV": -6.6, "lower_mark_eV": -7.6, "upper_mark_eV": -3.6}, "O 2p": {"electrons_per_atom": 4.9, "centre_eV": -3.7, "lower_mark_eV": -6.8, "upper_mark_eV": -1.4}}, "shares_within_0.3_eV_of_the_valence_band_top_percent": {"O 2p": 65, "Ni 3d": 27, "Mn 3d": 5, "the rest": 3}, "shares_within_0.3_eV_of_the_conduction_band_bottom_percent": {"O 2p": 56, "Ni 3d": 36, "Mn 3d": 3, "Te 5p": 1, "the rest": 5}, "shares_of_the_highest_filled_state_percent": {"O 2p": 68, "Ni 3d": 26, "Mn 3d": 3, "the rest": 2}, "shares_of_the_lowest_empty_state_percent": {"O 2p": 53, "Ni 3d": 38, "Mn 3d": 3, "Te 5p": 1, "the rest": 5}, "other_spins_edge_below_the_valence_band_top_eV": 0.5, "other_spins_edge_above_the_conduction_band_bottom_eV": 1.43, "top_and_bottom_have_opposite_spins": true}, "ground_state": {"method": "r²SCAN+U", "program": "our DFT code", "energy_above_hull_meV_per_atom": 109, "magnetic_order": "ferrimagnetic", "kind_of_order_is_decided_in_this_method": false}, "notes_on_the_results": {"notes": ["The remaining notes are on the crystal's structure and ground state.", "The magnetic order is undecided, since the lowest states are too close to rank with confidence.", "The electrons with a U may settle in several states, and this is the lowest that a search found in this cell."]}, "run_times": {"this_property": ["Our DFT code, r²SCAN+U single point with density of states (24 atoms, 144 k-points, 726-point k-mesh for the density of states, spin-polarised): 5.1 min on 16 vCPUs (AMD EPYC)."]}}